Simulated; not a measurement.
{"formula": "LaNi2As2", "space_group": "P4/nmm", "property": "Bader charges", "method": {"name": "r²SCAN, with Bader's analysis of the density", "program": "our DFT code", "known_error": "In our tests on over 100 crystals, our DFT code's and VASP's mean charges of an element differed by 0.01 e in the median, and by about 0.3 e at most, in perchlorates, where our DFT code's match a calculation with all the electrons."}, "notes": ["Sites are numbered by element in the order of the structure's list, and are given only where an element's atoms differ by 0.05 e or more.", "A Bader charge is not an oxidation state: in a salt it's usually smaller, and in an alloy it also counts how the atoms share the space.", "Our own script averages the atoms' charges, and gives any maximum of the density on a bond between two like atoms of a non-metal or metalloid to those atoms.", "Electrons between the atoms, as in an electride, count as an atom's unless the density has a maximum there.", "The remaining notes are on the crystal's structure and ground state.", "A real form can lie above another if it is made at high pressure or temperature. DFT can also misrank two forms, as r²SCAN puts rutile above anatase, and hcp Co above bcc."], "caution": "The crystal's structure or ground state is in some doubt; see the notes after the results.", "values": {"mean_charges_e": {"La": 1.56, "Ni": -0.13, "As": -0.65}, "charges_of_unlike_sites_e": {"Ni1": -0.11, "Ni2": -0.16, "As1": -0.49, "As2": -0.8}, "mean_basin_volumes_Å3": {"La": 20.3, "Ni": 13.2, "As": 19.2}}, "structure": {"origin_choice": 2, "cell": {"a": 4.249, "c": 9.429}, "sites": [["La", "2c", 0.25, 0.25, 0.2468], ["Ni", "2a", 0.75, 0.25, 0], ["Ni", "2c", 0.25, 0.25, 0.6148], ["As", "2b", 0.75, 0.25, 0.5], ["As", "2c", 0.25, 0.25, 0.8722]], "relaxed_in": "r²SCAN", "starting_structure": "a calculated one from the Materials Project"}, "ground_state": {"method": "r²SCAN", "program": "our DFT code", "energy_above_hull_meV_per_atom": 10, "magnetic_order": "none"}, "notes_on_the_results": {"notes": ["The remaining notes are on the crystal's structure and ground state.", "The crystal lies 10 meV per atom above another structure of this formula, one from our own calculations in space group Pnma."]}, "run_times": {"this_property": ["Our DFT code, r²SCAN single point with Bader charges (10 atoms, 512 k-points): 29 s on 4 vCPUs (AMD EPYC)."]}}